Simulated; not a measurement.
{"formula": "Y3Ir2PdIn3", "space_group": "P-62m", "property": "Bader charges", "method": {"name": "r²SCAN, with Bader's analysis of the density", "program": "our DFT code", "known_error": "In our tests on over 100 crystals, our DFT code's and VASP's mean charges of an element differed by 0.01 e in the median, and by about 0.3 e at most, in perchlorates, where our DFT code's match a calculation with all the electrons."}, "notes": ["A Bader charge is not an oxidation state: in a salt it's usually smaller, and in an alloy it also counts how the atoms share the space.", "Our own script averages the atoms' charges, and gives any maximum of the density on a bond between two like atoms of a non-metal or metalloid to those atoms.", "Electrons between the atoms, as in an electride, count as an atom's unless the density has a maximum there.", "The values leave out spin–orbit coupling."], "values": {"mean_charges_e": {"Y": 1.7, "Ir": -1.94, "Pd": -1.24, "In": 0.0}, "mean_basin_volumes_Å3": {"Y": 15.3, "Ir": 29.1, "Pd": 22.6, "In": 21.7}}, "structure": {"cell": {"a": 7.523, "c": 3.911}, "sites": [["Y", "3f", 0.4131, 0, 0], ["Ir", "2d", "1/3", "2/3", 0.5], ["Pd", "1a", 0, 0, 0], ["In", "3g", 0.7432, 0, 0.5]], "relaxed_in": "r²SCAN", "starting_structure": "a calculated one from the Open Quantum Materials Database"}, "ground_state": {"method": "r²SCAN", "program": "our DFT code", "energy_above_hull_meV_per_atom": 0, "magnetic_order": "none"}, "run_times": {"this_property": ["Our DFT code, r²SCAN single point with Bader charges (9 atoms, 637 k-points): 36 s on 4 vCPUs (AMD EPYC)."]}}